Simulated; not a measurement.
{"material": "amorphous SiO₂/largely crystalline HfO₂ with an oxide layer of 50% Gd and 50% Tm", "family": "dipole layers between amorphous silica and largely crystalline hafnia", "design": {"dopant": "Tm", "codopant": "Gd", "share": 50}, "added_cations_1e14_per_cm2": {"Gd": 3.63, "Tm": 3.63}, "method": "Learned potentials made this structure. NEP89 quenched the two films, and PET-MAD relaxed them, and then, with every mass set to 25 u, melted the middle of the stack at 5000 K, held it at 3200 K for 4.5 ps, cooled it to 1400 K in 9 ps and then to 100 K, and relaxed it. r²SCAN in VASP at 420 eV (PAW, Γ point, dipole correction) then relaxed it for up to 12 steps, towards 0.12 eV/Å. Atoms tagged 0 stayed where the potentials put them, and those tagged 2 moved as one body. A threshold shift is the vacuum step of a blank, which is the same stack with a layer of HfO₂, less this stack's. The learned potential is poor for open 4f shells, so it melted Y in place of Gd, and only the DFT relaxation tells the two apart. There Gd is trivalent, with its 4f electrons held in the core, so their levels are left out of the gap. The learned potential is poor for open 4f shells, so it melted Lu in place of Tm, and only the DFT relaxation tells the two apart. There Tm is trivalent, with its 4f electrons held in the core, so their levels are left out of the gap. Our DFT code has no PAW file of Eu, Gd or Yb with 4f in the core, so VASP calculated these cells. The undoped ones are our DFT code's.", "check_against_measurements": "This method missed its check: for six elements, differences between mean shifts were 0.32 V off, where 0.25 was allowed and predicting no change gives 0.44. That supports a large change's direction, and not its size. The other quantities are unchecked. Measured with Gd alone, in other stacks: about −0.35 V from a cap of unknown dose, though +0.11 V without the gate's silicon overlayer (Caraveo-Frescas et al., Applied Physics Letters, 2012). No measured shift was compared for Tm.", "limits": "There is no silicon channel, gate metal or fixed charge, and the layer was put at the interface by hand. The potentials have no explicit long-range electrostatics. PET-MAD's energies favour large dipoles more than r²SCAN's do, so it probably exaggerates differences between layers. The slab's free faces can set its gap. The melt's height is fixed by an assumed volume for each oxide, which the added thickness mostly repeats.", "note": "This is one small glass. Its step scatters from glass to glass by 0.6 to 1.2 V, depending on the layer, so only the mean of many is a prediction. A state's shares are of its weight inside VASP's PAW spheres, and another division would give other shares.", "caution": "Some of these results are doubtful; see the notes after them.", "zero_of_the_shifts": "The blank only adds HfO₂ to HfO₂, which should shift nothing, yet its vacuum step lies 0.26 ± 0.05 V from that of the stack with no layer, for an unknown cause. So the zero of these shifts is unsure by about that much, and those from the blank were mostly more negative than the measured ones.", "threshold_shift_of_all_cells_V": {"mean": -0.281, "standard_error": 0.082, "cells": 128, "mean_from_the_stack_with_no_layer": -0.016}, "r2SCAN": {"vacuum_step_hafnia_less_silica_eV": -0.99, "slab_gap_eV": 4.188, "highest_filled_state_shares": {"Si": 0.0, "O": 0.94, "Hf": 0.02, "Tm": 0.0, "Gd": 0.04}, "lowest_empty_state_shares": {"Si": 0.0, "O": 0.13, "Hf": 0.86, "Tm": 0.0, "Gd": 0.0}, "threshold_shift_V": -0.985, "largest_force_left_eV_per_angstrom": 0.288, "dopants": {"Gd": {"effective_coordination_number": 5.64, "oxygen_bond_angstrom": 2.335, "share_of_its_oxygens_on_Si": 0.45, "share_of_its_oxygens_on_Hf": 0.59}, "Tm": {"effective_coordination_number": 5.26, "oxygen_bond_angstrom": 2.217, "share_of_its_oxygens_on_Si": 0.35, "share_of_its_oxygens_on_Hf": 0.61}}, "Si_O_Si_bridges": 43, "oxygens_on_one_Si": 11, "O_O_bonds": 0}, "structure_from_the_learned_potentials": {"cell_angstrom": [10.5, 10.5, 29.0], "elements": "Si Si O O O Si O Si Si O O Si O O Si O O O O O O Si O O Si Si Si Si O O O Si O O O O Si O Si O O O O O Si O O O Si O O Si O Si O O Si O O O Si O Si O O O O O Si O Si O O O O Hf O Hf O Hf O O Hf O Hf Hf O O Hf O O O Hf O Hf O Hf O O O Hf O Hf O Hf Hf O Hf O O O O O O O O O O O O Hf O O O O Hf Hf O O Hf O O O Hf Hf Hf O Hf O O Hf O O O O Tm O O O O O Tm O O Gd Tm Tm O O Gd Gd O O Gd", "tags": "01101100010001111011011010111101100111011111110010010011101000001100010021211111222212222112121221111122111221211121212122121212122221222111221111111111111111111111", "positions_angstrom": [[5.265, 9.789, 6.126], [7.546, 5.77, 9.172], [1.108, 5.721, 13.629], [4.364, 3.748, 6.531], [8.694, 5.425, 10.274], [3.312, 6.512, 16.181], [2.082, 4.79, 7.182], [4.171, 7.804, 8.14], [0.012, 1.104, 6.853], [3.161, 9.533, 11.839], [4.382, 6.175, 7.859], [0.307, 8.926, 5.862], [2.952, 1.602, 7.336], [0.568, 2.323, 13.471], [9.436, 8.499, 11.195], [7.006, 4.544, 14.962], [4.487, 6.797, 15.111], [5.263, 8.869, 7.504], [8.764, 1.6, 12.627], [9.505, 9.917, 11.877], [6.665, 4.502, 8.652], [3.714, 8.12, 11.306], [1.794, 2.932, 9.075], [0.81, 10.486, 5.965], [10.36, 0.93, 12.79], [8.231, 9.89, 6.099], [1.187, 6.409, 12.168], [6.582, 7.145, 11.631], [3.449, 4.0, 13.119], [1.079, 0.689, 11.691], [0.596, 0.721, 8.351], [7.747, 5.276, 13.753], [1.933, 7.393, 16.184], [3.448, 6.298, 5.49], [4.139, 8.991, 5.2], [7.98, 7.977, 11.811], [2.628, 0.489, 11.376], [7.285, 2.691, 10.556], [2.056, 1.378, 8.669], [2.661, 7.003, 11.82], [9.48, 8.264, 9.635], [0.042, 7.616, 12.066], [6.529, 6.695, 10.07], [6.6, 6.068, 12.834], [10.103, 4.604, 10.228], [3.587, 1.606, 12.0], [1.498, 8.148, 5.071], [10.365, 4.466, 8.658], [8.458, 2.901, 11.7], [6.758, 9.815, 5.44], [2.825, 8.132, 7.281], [6.04, 3.28, 9.649], [8.307, 6.558, 7.951], [2.994, 7.885, 5.674], [3.914, 8.052, 9.704], [2.831, 0.517, 9.76], [4.409, 2.966, 12.289], [8.932, 0.849, 6.49], [0.79, 5.37, 10.989], [9.318, 9.075, 5.172], [3.603, 5.219, 6.751], [0.397, 2.699, 6.743], [4.455, 2.186, 7.138], [5.073, 0.924, 6.301], [4.946, 3.595, 10.84], [9.829, 3.152, 10.861], [5.297, 2.321, 8.537], [10.45, 8.149, 7.28], [1.056, 3.74, 7.852], [5.217, 7.978, 11.959], [9.045, 8.014, 8.11], [8.076, 9.159, 7.532], [2.072, 5.726, 23.869], [5.45, 1.75, 19.8], [9.067, 5.726, 23.866], [8.784, 8.432, 17.796], [9.599, 8.56, 15.935], [3.746, 5.825, 19.652], [10.007, 6.778, 18.026], [7.263, 0.647, 19.812], [9.06, 2.916, 23.925], [2.066, 0.475, 23.875], [0.318, 1.767, 23.503], [0.322, 0.514, 21.92], [1.573, 3.704, 14.37], [9.074, 9.605, 22.406], [9.072, 0.477, 23.877], [0.318, 3.24, 22.117], [3.819, 7.015, 23.502], [8.712, 1.646, 16.057], [2.865, 4.981, 15.872], [5.569, 8.165, 23.929], [7.229, 5.714, 19.792], [5.565, 0.475, 23.862], [3.687, 0.957, 16.286], [7.327, 0.508, 21.919], [2.07, 4.353, 22.398], [9.048, 4.891, 20.268], [2.058, 4.532, 20.278], [0.333, 1.772, 18.156], [5.768, 3.212, 18.415], [5.6, 9.769, 20.274], [9.065, 4.351, 22.4], [7.305, 5.762, 21.92], [0.336, 5.76, 19.652], [3.817, 0.52, 19.786], [2.121, 10.277, 16.457], [5.562, 4.355, 22.402], [2.072, 2.918, 23.926], [7.75, 7.562, 19.29], [2.069, 8.168, 23.928], [4.11, 9.644, 18.205], [2.064, 9.751, 20.099], [2.043, 1.786, 20.184], [7.324, 8.486, 22.117], [7.731, 2.269, 18.786], [5.565, 5.723, 23.88], [9.087, 10.289, 20.314], [3.807, 0.506, 21.914], [0.456, 4.324, 18.308], [5.57, 9.597, 22.399], [5.562, 2.916, 23.926], [3.839, 4.225, 18.405], [3.82, 8.482, 22.109], [5.596, 2.62, 13.372], [3.814, 1.766, 23.496], [2.045, 3.122, 18.731], [3.816, 3.23, 22.101], [2.015, 6.956, 19.497], [7.319, 7.015, 23.504], [0.322, 8.486, 22.107], [0.324, 5.763, 21.915], [7.312, 3.236, 22.107], [0.425, 0.447, 19.75], [0.322, 7.019, 23.498], [2.071, 9.604, 22.4], [3.824, 5.759, 21.918], [5.771, 8.456, 18.549], [5.394, 6.967, 19.829], [7.172, 4.656, 18.064], [7.315, 1.769, 23.498], [9.074, 8.165, 23.929], [6.781, 7.977, 16.83], [5.601, 4.479, 20.247], [0.064, 4.111, 15.693], [9.144, 3.248, 17.38], [2.865, 2.417, 15.286], [0.028, 9.566, 18.217], [10.387, 10.438, 14.099], [5.135, 10.45, 15.395], [7.327, 9.93, 18.253], [2.148, 8.598, 18.007], [8.307, 4.159, 12.705], [3.451, 1.708, 18.126], [0.015, 0.314, 16.235], [5.811, 8.513, 15.056], [9.079, 8.722, 13.873], [3.939, 6.939, 17.691], [5.514, 2.534, 16.478], [6.955, 1.33, 14.771], [0.04, 6.274, 15.755], [8.793, 6.432, 14.266], [7.334, 9.693, 14.207], [4.844, 4.165, 14.974]]}, "structure_after_r2SCAN": {"cell_angstrom": [10.5, 10.5, 29.0], "elements": "Si Si O O O Si O Si Si O O Si O O Si O O O O O O Si O O Si Si Si Si O O O Si O O O O Si O Si O O O O O Si O O O Si O O Si O Si O O Si O O O Si O Si O O O O O Si O Si O O O O Hf O Hf O Hf O O Hf O Hf Hf O O Hf O O O Hf O Hf O Hf O O O Hf O Hf O Hf Hf O Hf O O O O O O O O O O O O Hf O O O O Hf Hf O O Hf O O O Hf Hf Hf O Hf O O Hf O O O O Tm O O O O O Tm O O Gd Tm Tm O O Gd Gd O O Gd", "tags": "01101100010001111011011010111101100111011111110010010011101000001100010021211111222212222112121221111122111221211121212122121212122221222111221111111111111111111111", "positions_angstrom": [[5.265, 9.789, 6.126], [7.527, 5.779, 9.167], [0.998, 5.711, 13.562], [4.364, 3.748, 6.531], [8.669, 5.44, 10.272], [3.128, 6.608, 16.055], [2.082, 4.79, 7.182], [4.171, 7.804, 8.14], [0.012, 1.104, 6.853], [3.212, 9.568, 11.836], [4.382, 6.175, 7.859], [0.307, 8.926, 5.862], [2.952, 1.602, 7.336], [0.479, 2.25, 13.331], [9.4, 8.524, 11.164], [6.956, 4.501, 14.978], [4.349, 6.761, 14.999], [5.263, 8.869, 7.504], [8.662, 1.597, 12.573], [9.426, 9.991, 11.722], [6.665, 4.502, 8.652], [3.698, 8.132, 11.304], [1.796, 2.931, 9.077], [0.81, 10.486, 5.965], [10.261, 0.85, 12.634], [8.231, 9.89, 6.099], [1.132, 6.452, 12.144], [6.562, 7.132, 11.639], [3.302, 4.065, 13.007], [1.059, 0.625, 11.599], [0.596, 0.721, 8.351], [7.719, 5.26, 13.797], [1.788, 7.547, 16.004], [3.448, 6.298, 5.49], [4.139, 8.991, 5.2], [7.953, 7.974, 11.778], [2.62, 0.49, 11.337], [7.224, 2.74, 10.571], [2.056, 1.378, 8.669], [2.609, 7.052, 11.812], [9.484, 8.246, 9.622], [0.002, 7.678, 12.065], [6.493, 6.68, 10.077], [6.585, 6.074, 12.862], [10.079, 4.627, 10.217], [3.527, 1.662, 11.935], [1.498, 8.148, 5.071], [10.365, 4.466, 8.658], [8.412, 2.935, 11.694], [6.758, 9.815, 5.44], [2.825, 8.132, 7.281], [6.002, 3.311, 9.636], [8.307, 6.558, 7.951], [2.994, 7.885, 5.674], [3.919, 8.054, 9.705], [2.855, 0.5, 9.726], [4.299, 3.056, 12.198], [8.932, 0.849, 6.49], [0.761, 5.437, 10.933], [9.318, 9.075, 5.172], [3.603, 5.219, 6.751], [0.397, 2.699, 6.743], [4.455, 2.186, 7.138], [5.073, 0.924, 6.301], [4.864, 3.675, 10.761], [9.79, 3.181, 10.86], [5.297, 2.321, 8.537], [10.45, 8.149, 7.28], [1.056, 3.74, 7.852], [5.191, 7.956, 11.988], [9.045, 8.014, 8.11], [8.076, 9.159, 7.532], [1.826, 5.874, 23.674], [5.204, 1.885, 19.645], [8.822, 5.874, 23.671], [8.599, 8.678, 17.696], [9.398, 8.744, 15.897], [3.532, 5.963, 19.486], [9.868, 7.078, 18.0], [7.007, 0.783, 19.643], [8.815, 3.064, 23.73], [1.82, 0.623, 23.68], [0.073, 1.915, 23.308], [0.076, 0.662, 21.725], [1.411, 3.688, 14.207], [8.828, 9.753, 22.211], [8.826, 0.625, 23.682], [0.072, 3.388, 21.922], [3.574, 7.164, 23.306], [8.481, 1.701, 15.941], [2.562, 5.1, 15.797], [5.323, 8.314, 23.734], [6.993, 5.867, 19.615], [5.319, 0.623, 23.667], [3.567, 1.048, 16.169], [7.081, 0.656, 21.724], [1.824, 4.501, 22.203], [8.83, 5.037, 20.071], [1.79, 4.659, 20.08], [0.061, 2.022, 18.049], [5.533, 3.354, 18.295], [5.367, 9.912, 20.097], [8.819, 4.499, 22.205], [7.06, 5.91, 21.724], [0.128, 5.932, 19.499], [3.571, 0.68, 19.607], [1.982, 10.401, 16.309], [5.316, 4.504, 22.207], [1.826, 3.066, 23.731], [7.487, 7.698, 19.062], [1.824, 8.316, 23.732], [3.912, 9.817, 18.027], [1.832, 9.924, 19.924], [1.803, 1.957, 20.002], [7.078, 8.634, 21.922], [7.477, 2.408, 18.639], [5.319, 5.872, 23.685], [8.845, 10.403, 20.112], [3.562, 0.654, 21.719], [0.289, 4.65, 17.979], [5.324, 9.745, 22.203], [5.316, 3.064, 23.731], [3.617, 4.362, 18.246], [3.575, 8.63, 21.914], [5.496, 2.768, 13.274], [3.568, 1.914, 23.3], [1.796, 3.287, 18.523], [3.571, 3.378, 21.906], [1.825, 7.1, 19.362], [7.073, 7.163, 23.308], [0.076, 8.634, 21.912], [0.078, 5.911, 21.719], [7.066, 3.384, 21.912], [0.196, 0.637, 19.59], [0.076, 7.168, 23.302], [1.825, 9.752, 22.205], [3.578, 5.907, 21.722], [5.56, 8.586, 18.363], [5.172, 7.104, 19.661], [6.909, 4.806, 17.914], [7.069, 1.917, 23.302], [8.829, 8.314, 23.734], [6.536, 8.148, 16.64], [5.368, 4.628, 20.083], [-0.099, 3.985, 15.502], [8.848, 3.339, 17.185], [2.724, 2.495, 15.17], [-0.14, 9.808, 18.058], [10.304, 10.376, 13.953], [4.952, 10.531, 15.17], [7.079, 10.091, 18.081], [1.932, 8.758, 17.849], [8.294, 4.178, 12.719], [3.178, 1.853, 17.972], [-0.111, 0.496, 16.031], [5.609, 8.578, 14.802], [8.996, 8.666, 13.85], [3.74, 7.068, 17.548], [5.282, 2.599, 16.403], [6.82, 1.341, 14.574], [0.033, 6.153, 15.878], [8.761, 6.404, 14.329], [7.22, 9.683, 14.039], [4.694, 4.262, 14.908]]}, "notes_on_the_results": {"known_limit": "Where our DFT code holds a lanthanide's 4f shell in the core, it uses pslibrary's PAW files with an added f projector. That projector was set by agreement with VASP, so a repeat in VASP isn't wholly independent. "}, "run_times": ["melt and quench of 2 cells with the learned potential PET-MAD, 64 runs (164 atoms): 3,252 to 5,712 s each on 4 vCPUs (AMD EPYC, Intel Xeon).", "r²SCAN relaxation in VASP, 128 runs (164 atoms): 1,380 to 11,804 s each on 16 vCPUs (AMD EPYC, Intel Xeon).", "HSE06 single point in VASP, 4 runs (164 atoms): 1,364 to 2,276 s each on 16 vCPUs (AMD EPYC)."]}